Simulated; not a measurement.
{"formula": "Er2Ni2In", "space_group": "P4/mbm", "property": "orbital make-up of the electronic states", "method": {"name": "r²SCAN, with Löwdin's projections of the states", "program": "our DFT code", "known_error": "In our tests on 61 crystals, our DFT code and VASP agreed within 0.05 eV on a centre and 1 point on a share nine times in ten, but another choice of orbitals often changes a share by 10 to 60% of itself, and typically moves a centre by 0.1 eV, or by 0.3 for an early metal's d and 0.7 for a metal's p."}, "notes": ["Our DFT code projects the states on free atoms' orbitals, made orthogonal by Löwdin's method, and our own script averages over energy, so counts and shares are approximate.", "A shell's centre is the mean energy of the middle 80% of its filled states, over all its element's atoms, and its marks are the means around their 10% and 90% points. Its count includes its share of the bonds, so a formally empty shell has one too.", "Energies are from the Fermi level, and states are counted down to −12 eV, or −17 for Er 5d, In 5s and In 5p. A shell may have gaps between its marks, so its centre is a mean and needn't be a level. Weight in a distant band can pull a mark far out, and the centre too.", "Densities of states are of both spins, and are converged to about 5%, except beside narrow peaks and in dips. Those at the Fermi level are averaged over about 0.1 eV, so beside a steep edge they take in its tail.", "The rest of the states lies in shells that aren't named, such as most elements' outer s, or in no orbital, as between the atoms. Most metals' empty p shells aren't projected on, so their neighbours' counts and shares take in part of that weight.", "The d shell of Er is wide enough to take in part of the neighbours' states, so its weight in the filled states and at the Fermi level can be too high.", "These states are calculated without spin–orbit coupling, which would split In 5p.", "The remaining notes are on the crystal's structure and ground state.", "A real form can lie above another if it is made at high pressure or temperature. DFT can also misrank two forms, as r²SCAN puts rutile above anatase, and hcp Co above bcc.", "Er is calculated as trivalent, with its 4f electrons held in the core, so their moment and levels are left out. Its PAW file is pslibrary's, regenerated with an added f projector that was set by agreement with VASP."], "structure": {"cell": {"a": 7.312, "c": 3.566}, "sites": [["Er", "4g", 0.1752, 0.6752, 0], ["Ni", "4h", 0.3808, 0.8808, 0.5], ["In", "2b", 0, 0, 0.5]], "relaxed_in": "r²SCAN", "starting_structure": "a calculated one from the Materials Project"}, "values": {"filled_shells": {"Er 5d": {"electrons_per_atom": 2.2, "centre_eV": -2.29, "lower_mark_eV": -4.8, "upper_mark_eV": -0.4}, "Ni 3d": {"electrons_per_atom": 8.9, "centre_eV": -1.77, "lower_mark_eV": -2.6, "upper_mark_eV": -0.9}, "In 5s": {"electrons_per_atom": 1.1, "centre_eV": -6.04, "lower_mark_eV": -7.5, "upper_mark_eV": -2.7}, "In 5p": {"electrons_per_atom": 2.4, "centre_eV": -2.45, "lower_mark_eV": -5.1, "upper_mark_eV": -0.4}}, "states_at_the_fermi_level_per_eV_per_atom": 0.56, "mean_states_per_eV_per_atom_in_ranges_from_the_fermi_level": {"−1.5 to 0 eV": 1.23, "−0.3 to 0 eV": 0.66, "0 to 0.3 eV": 0.61, "0 to 1.5 eV": 0.54}, "shares_at_the_fermi_level_percent": {"Er 5d": 36, "Ni 3d": 29, "In 5p": 21, "In 5s": 1, "the rest": 13}, "states_at_the_fermi_level_per_eV_per_atom_of_its_element": {"Er 5d": 0.51, "Ni 3d": 0.4, "In 5s": 0.03, "In 5p": 0.58}}, "ground_state": {"method": "r²SCAN", "program": "our DFT code", "energy_above_hull_meV_per_atom": 29, "magnetic_order_without_4f_moments": "none"}, "notes_on_the_results": {"notes": ["Within 1.5 eV of the Fermi level the density of states, per eV and atom and averaged over about 0.1 eV, is highest (2.74) at −1.35 eV. It stays above half of that from −2.78 to −0.98 eV, which reaches beyond those 1.5 eV. Within 1.5 eV of the Fermi level it is lowest (0.36) at the upper end of that range.", "The remaining notes are on the crystal's structure and ground state.", "The crystal lies 29 meV per atom above another structure of this formula, one from the Materials Project in space group Cmmm."]}, "run_times": {"this_property": ["Our DFT code, r²SCAN single point with density of states (10 atoms, 250 k-points, 1,458-point k-mesh for the density of states): 23 s on 16 vCPUs (AMD EPYC)."]}}